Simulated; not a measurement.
{"material": "amorphous Co₇₅B₂₀W₅", "nominal_atomic_percent": {"B": 20.0, "Co": 75.0, "W": 5.0}, "how_its_cells_were_made": "The learned potential PET-OMat-S 1.0 cooled 4 melts of about 100 atoms (starting temperature 2500 to 2800 K) at 70 to 78 K/ps, with its pressure corrected to DFT's, to 45% of their starting temperature, and then to 300 K in a few ps. VASP, in r²SCAN at one k-point, with collinear spin from a ferromagnetic start, then relaxed each glass's atoms and volume at 0 K. So fast a quench leaves more disorder than a real glass has, and the composition may really crystallise or unmix.", "cell": "Number 3 of 4. One cell's values scatter about the glass's.", "atoms_in_the_cell": {"B": 20, "Co": 74, "W": 5}, "structure": {"method": "A learned potential's quench, relaxed in r²SCAN by VASP.", "cubic_cell_side_angstrom": 9.965, "positions_angstrom": {"B": [[4.56, 0.63, 3.1], [0.96, 6.89, 0.24], [2.17, 3.84, 6.68], [0.73, 4.14, 0.85], [7.29, 2.54, 0.73], [2.03, 7.79, 7.49], [7.34, 1.25, 3.76], [7.34, 7.73, 3.34], [2.43, 2.19, 9.03], [9.48, 0.72, 0.35], [7.9, 5.82, 8.41], [1.39, 1.89, 3.79], [4.7, 6.33, 8.91], [3.73, 4.41, 1.95], [6.0, 8.77, 6.74], [1.91, 1.63, 2.14], [9.1, 4.55, 5.48], [9.09, 9.81, 6.26], [3.99, 2.31, 9.83], [2.25, 9.23, 5.12]], "Co": [[9.13, 4.38, 3.52], [5.91, 4.7, 8.33], [1.48, 1.99, 7.35], [0.38, 0.21, 2.49], [2.21, 8.85, 9.22], [6.42, 2.3, 7.08], [9.94, 4.14, 7.3], [5.51, 6.97, 3.32], [0.8, 3.22, 5.26], [2.59, 0.23, 3.43], [4.29, 7.97, 7.57], [8.83, 6.44, 6.55], [6.42, 9.54, 3.29], [6.97, 7.89, 5.22], [3.12, 6.19, 3.25], [3.14, 4.41, 5.02], [8.75, 8.31, 2.18], [9.2, 1.87, 3.94], [1.48, 0.83, 0.24], [3.95, 2.93, 7.61], [0.91, 5.74, 4.84], [7.99, 3.68, 8.96], [8.68, 4.3, 1.1], [7.25, 3.1, 2.65], [5.16, 2.76, 1.57], [3.73, 5.4, 7.25], [8.03, 8.54, 7.42], [2.42, 7.81, 1.41], [8.05, 9.06, 9.8], [4.46, 8.48, 9.94], [0.1, 7.54, 8.44], [0.16, 2.65, 9.33], [9.01, 6.87, 4.2], [4.31, 8.68, 2.34], [6.1, 9.74, 8.55], [8.05, 0.86, 1.83], [7.55, 5.92, 2.38], [2.47, 9.68, 6.99], [0.3, 8.73, 0.59], [0.42, 8.24, 6.07], [3.49, 2.54, 3.15], [5.38, 4.08, 5.91], [5.84, 2.44, 9.27], [6.32, 6.5, 6.93], [1.36, 5.95, 7.13], [5.24, 4.48, 3.35], [2.74, 6.61, 9.05], [2.44, 3.03, 0.89], [7.1, 5.43, 4.67], [4.84, 0.65, 6.79], [5.49, 1.8, 4.44], [6.51, 8.0, 1.36], [7.93, 1.33, 9.17], [2.22, 5.44, 0.98], [8.79, 9.39, 4.26], [0.06, 5.28, 9.34], [7.07, 0.37, 5.73], [3.63, 0.77, 1.27], [0.06, 2.44, 1.78], [3.76, 0.62, 8.81], [7.43, 3.02, 4.99], [8.48, 6.77, 0.28], [4.73, 6.34, 5.28], [4.12, 4.41, 9.75], [0.77, 0.64, 5.31], [6.45, 7.25, 9.09], [5.92, 0.38, 0.86], [2.02, 4.14, 8.68], [6.34, 4.65, 0.75], [4.59, 6.34, 1.19], [0.18, 6.17, 2.07], [0.03, 0.08, 8.17], [7.62, 4.44, 6.81], [2.69, 7.27, 5.62]], "W": [[3.07, 1.78, 5.46], [1.59, 4.1, 3.04], [8.91, 1.99, 6.79], [1.21, 8.06, 3.58], [4.52, 9.09, 4.95]]}}, "density": {"method": "The volume that VASP's r²SCAN gave after the learned potential's quench.", "known_error": "Against 31 measured amorphous metals it was 3% high on average, and its root-mean-square error in a change was 9%.", "g_per_cm3": 9.22}}